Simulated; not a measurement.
{"formula": "Ba3Au4In4", "space_group": "Immm", "property": "optical response and colour of a metal", "method": {"name": "r²SCAN", "program": "dft", "known_error": "In our tests on 21 metals, its reflectance near 633 nm missed the measured one by 4 percentage points in the median, but by 19 to 28 in copper, TiN and AuAl₂, and in an earlier test by 38 in VN."}, "notes": ["The spectrum is that of independent particles, without local fields or spin–orbit coupling. The free electrons' damping isn't calculated, but taken as 0.1 eV. The transitions between bands are smeared by 0.1 eV, and their lifetimes, which would smooth peaks and dips, are left out.", "A reflectance is a flat surface's at normal incidence, and the colour is that of its mirror reflection in daylight. They and ε are means over polarisations. The film is free-standing and has that mean ε, and the sunlight is AM1.5G. The sphere is far smaller than the wavelength, and a value for a range is a mean over photon energy.", "r²SCAN puts the filled d bands of Au too high, so any transitions from them begin too low, in a true metal by some tenths of an eV.", "The lowest plasmon is taken as the first energy at which ε₁ rises through zero with an ε₂ under 2, or under 5 if that zero is sharp. The strongest peak of energy loss can lie far higher. Over 8 eV ε₁ often grazes zero, so the plasmon can be many eV wide, and another zero could have counted. Its energy hasn't been tested against measurement."], "caution": "The crystal's structure or ground state is in some doubt; see the notes after the results.", "values": {"unscreened_plasma_energy_of_free_electrons_eV": 3.92, "least_unscreened_plasma_energy_over_polarisations_eV": 3.28, "polarisation_of_plasmon_and_onset": "along b", "lowest_plasmon_eV": 9.02, "interband_onset_eV": null, "reflectance_percent": {"450 nm": 44, "550 nm": 59, "633 nm": 63, "650 nm": 65}, "permittivity_at_633_nm": {"ε1": -9.0, "ε2": 11}, "interband_ε2": {"0.5 eV": 70, "0.75 eV": 44, "1 eV": 34, "1.25 eV": 24, "1.5 eV": 19, "2 eV": 10, "3 eV": 5.9, "5 eV": 5.7}, "plasmonic_quality_−ε1/ε2_at_633_nm": 0.85, "colour_CIELAB": {"L*": 81, "a*": -1, "b*": 13, "C*": 13}, "sunlight_absorbed_by_an_opaque_piece_percent": 37, "daylight_through_a_10_nm_film_percent": 43, "width_of_hyperbolic_range_eV": 0.0, "absorption_of_a_small_sphere_in_water_um2_per_um3": {"400 to 700 nm": 32, "700 to 1350 nm": 5.9}, "mean_interband_ε2_from_800_to_2500_nm": 36}, "structure": {"cell": {"a": 4.629, "b": 4.776, "c": 28.913}, "sites": [["Ba", "2a", 0, 0, 0], ["Ba", "4j", 0.5, 0, 0.3516], ["Au", "4i", 0, 0, 0.451], ["Au", "4j", 0.5, 0, 0.1943], ["In", "4i", 0, 0, 0.2507], ["In", "4j", 0.5, 0, 0.0984]], "relaxed_in": "r²SCAN", "starting_structure": "a calculated one from the Alexandria database"}, "ground_state": {"method": "r²SCAN", "program": "dft", "energy_above_hull_meV_per_atom": 24, "magnetic_order": "none"}, "notes_on_the_results": {"notes": ["The free electrons' plasma energy is 3.92 eV (4.2 along a, 4.2 along b and 3.3 along c). The plasmon is given for light polarised along b, where the crystal conducts best. With the transitions between bands, the lowest plasmon lies at 9.02 eV, where that polarisation's ε₁ rises through zero and ε₂, with the free electrons' part, is 1.5.", "For light polarised along b, the ε₂ of the transitions between bands is already over 1 at 0.3 eV, the lowest energy that is looked at, so no onset is given. A clear window, in which it stays under 1 just above the plasmon, is looked for only where the plasmon lies under 5 eV.", "At 633 nm, by axis, ε is −3.8 + 7.4i along a, −11 + 13i along b and −12 + 11i along c. Depending on the polarisation, it reflects 51% along a, 67% along b and 71% along c, a contrast of 20 points.", "The absorption of a small sphere of it in water has no strong, clear peak between 0.5 and 5 eV, but rises to 77 μm² per μm³ by 5 eV. The sphere's plasmon needs ε₁ near −3.5 and a small ε₂.", "From 3.12 eV to 5.20 eV, ε₁ is negative for one polarisation and positive for another, and that is the widest of several such stretches. But to count as hyperbolic it has to be larger in size than ε₂ in both, and no such range is 0.05 eV wide. Within that stretch it comes nearest at 4.67 eV, where ε is 2.2 + 5.8i along a, −0.23 + 5.3i along b and −2.4 + 6.2i along c.", "The remaining notes are on the crystal's structure and ground state.", "Another structure of this formula, one from Alexandria in space group Immm too but with its atoms arranged differently, lies 9 meV per atom below the crystal."]}, "run_times": {"this_property": ["r²SCAN single point with independent-particle optics (11 atoms, 200 k-points, 185 bands, k·p interpolation between the k-points): 2.4 min on 4 vCPUs (AMD EPYC)."]}}